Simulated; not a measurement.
{"formula": "SrCaPt10", "space_group": "Pmmm", "property": "Bader charges", "method": {"name": "r²SCAN, with Bader's analysis of the density", "program": "our DFT code", "known_error": "In our tests on over 100 crystals, our DFT code's and VASP's mean charges of an element differed by 0.01 e in the median, and by about 0.3 e at most, in perchlorates, where our DFT code's match a calculation with all the electrons."}, "notes": ["Sites are numbered by element in the order of the structure's list, and are given only where an element's atoms differ by 0.05 e or more.", "A Bader charge is not an oxidation state: in a salt it's usually smaller, and in an alloy it also counts how the atoms share the space.", "Our own script averages the atoms' charges, and gives any maximum of the density on a bond between two like atoms of a non-metal or metalloid to those atoms.", "Electrons between the atoms, as in an electride, count as an atom's unless the density has a maximum there.", "The values leave out spin–orbit coupling."], "values": {"mean_charges_e": {"Sr": 1.48, "Ca": 1.51, "Pt": -0.3}, "charges_of_unlike_sites_e": {"Pt1": -0.26, "Pt2": -0.29, "Pt3": -0.33, "Pt4": -0.33, "Pt5": -0.28}, "mean_basin_volumes_Å3": {"Sr": 16.9, "Ca": 13.2, "Pt": 19.1}}, "structure": {"cell": {"a": 4.37, "b": 5.402, "c": 9.36}, "sites": [["Sr", "1a", 0, 0, 0], ["Ca", "1g", 0, 0.5, 0.5], ["Pt", "1d", 0.5, 0, 0.5], ["Pt", "1f", 0.5, 0.5, 0], ["Pt", "2q", 0, 0, 0.3374], ["Pt", "2r", 0, 0.5, 0.1715], ["Pt", "4v", 0.5, 0.2506, 0.252]], "relaxed_in": "r²SCAN", "starting_structure": "a calculated one from the Alexandria database"}, "ground_state": {"method": "r²SCAN", "program": "our DFT code", "energy_above_hull_meV_per_atom": 2, "magnetic_order": "none"}, "run_times": {"this_property": ["Our DFT code, r²SCAN single point with Bader charges (12 atoms, 392 k-points): 49 s on 4 vCPUs (AMD EPYC)."]}}